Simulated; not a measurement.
{"step": "SiCl3F* → SiCl2F* + Cl*", "face": "NiSi₂(111)", "about": "Part of a network of reactions for the thermal atomic layer deposition of NiSi2 on itself. The slab was cut from the crystal at rev-vdW-DF2's lattice (a = 5.437 Å), and is 10.9 Å thick, with its lowest 50% of atoms held and Si outermost. In rev-vdW-DF2 it had the lowest surface energy of 18 endings of 9 low-index faces that aren't polar, each in its smallest cell, at chemical potentials midway between those of the film's equilibria with its two neighbouring solids. In rev-vdW-DF2's tests of this slab with Cl, CO and an adatom, a finer k-mesh than the energies' moved an energy of adsorption by up to 0.02 eV (2.5%), a wider cell (where the site was the same) by 0.009 eV (1.1%), and more held layers by 0.01 eV (1.2%), where the percentages are of those energies' mean size.", "method": "Plane-wave PAW DFT in our DFT code. rev-vdW-DF2 made the structures and vibrations, from starts that learned potentials proposed, and r²SCAN+rVV10, optB88-vdW and RPBE are single points on those structures. optB88-vdW is close kin to rev-vdW-DF2, so their agreement shows little, and RPBE has no dispersion, so it binds large fragments too weakly. A star marks what is adsorbed. Each fragment is alone in its cell on a clean face, where a film that grows is crowded and rough. Energies are electronic, with no zero-point energy unless they say so. The slab is Ni36Si72, with its lowest 54 atoms held, in a cell of 1.15 nm² by 30 Å, with a dipole correction. Its k-mesh is 2×2 shifted for structures and 3×3 shifted for energies, which are extrapolated from a Gaussian smearing of 0.2 eV. Each energy had a search for lower electronic states. rev-vdW-DF2's also tested for a magnet, and the other methods have spin only where it found one. Wavenumbers are with the slab held still, so by the reduced mass the stretch of a bond to one of its atoms is too low, by up to about half where that atom is much the lighter. Reactants and products are each at their lowest found, and apart, from runs that aren't among those timed here. For a metal complex that any cycle doses, a whole silane, H2, O2, O3 and N2O, that is only among the forms in which it lands from the gas. Free molecules and solids were relaxed in rev-vdW-DF2 too, in cells and meshes of their own, and each method has one cutoff for them and the slab. Atoms count as bonded within 1.22 times the sum of their covalent radii plus 0.1 Å, and hollows of different stacking aren't told apart.", "search": "The learned potential PET-MAD began 18 scans and 40 guesses with the bonds half made, and refined the lowest, which it also tried at 24 other places. Another learned potential climbed from 32 copies of the lowest tops. DFT tried 2 of the lowest paths, and a lower one may exist. Moves between sites and conformers are taken to be faster than the step. One calculator jumped between all these structures, which is the likely cause of any warning on its trajectory's energy.", "known_errors": ["Against 15 barriers of small molecules on Ru, Rh, Ir and NiAl, derived from measurements (three are those of functionals that match molecular beams, one of them RPBE), the mean absolute error was 0.41 eV (46% of the mean size) in rev-vdW-DF2, 0.50 (55%) in r²SCAN+rVV10, 0.35 (39%) in optB88-vdW and 0.16 (18%) in RPBE. On average rev-vdW-DF2 put the 7 from the gas 0.56 eV (77%) too low, the 5 splittings on the surface 0.29 eV (31%) too low and the 3 recombinations 0.28 eV (22%) too high. In rev-vdW-DF2, 29 differences between them of over 0.2 eV (0.87 on average) were 58% off, and 86% had the right sign. So rev-vdW-DF2 missed our pass mark (0.2 eV and 25%, with differences under 50% off and 85% right in sign). RPBE met it. Trends between faces are barely tested. No measured case had a halogen, a precursor or a large ligand, or was on Mo or a silicide.", "A random 162 steps were searched again on PET-MAD alone, about three times as hard and from another seed. In rev-vdW-DF2 its top was over 0.1 eV lower (about 14% of a typical barrier) in 24, and that much higher in 11. Only 10 of the lower ones were converged saddles that lead to the products, and those were at most 0.5 eV lower.", "As a test of the program alone, VASP made r²SCAN+rVV10 single points on the same structures for 1099 steps of smaller fragments without spin. Its barriers differed from our DFT code's by a mean 0.004 eV (0.6% of their mean size), and by at most 0.03."], "outcome": "The top is a saddle that was converged on DFT's forces, with a negative curvature along its mode. DFT relaxations from its two sides gave the structures before and after it. Those could stop at 0.05 eV/Å, so either may be a shelf and no true minimum.", "top_above_the_reactants_eV": {"rev-vdW-DF2": 0.74, "r²SCAN+rVV10": 0.87, "optB88-vdW": 0.74, "RPBE": 1.02, "range": "0.28 eV, 33% of their mean size (0.13 eV without RPBE)"}, "top_above_the_free_molecule_eV": {"rev-vdW-DF2": 0.35, "r²SCAN+rVV10": 0.46, "optB88-vdW": 0.24, "RPBE": 1.24, "range": "1.00 eV, 175% of their mean size (0.22 eV without RPBE)", "signs": "agree"}, "reaction_energy_eV": {"rev-vdW-DF2": -0.92, "r²SCAN+rVV10": -1.02, "optB88-vdW": -0.93, "RPBE": -0.76, "range": "0.26 eV, 29% of their mean size (0.10 eV without RPBE)", "signs": "agree"}, "rates": {"about": "By transition-state theory, at kT/h over the highest in free energy of the top and the two sides, with no tunnelling, diffusion or count of equivalent paths. Where two fragments meet, a constant is per site, and is to be multiplied by both coverages. The adsorbate's atoms vibrate harmonically on a rigid slab, with imaginary modes and those under 50 cm⁻¹ raised to that, which understates the entropy of what is loosely bound.", "°C": [200, 300, 400], "forward": {"rev-vdW-DF2_zero_point_change_to_the_top_eV": -0.03, "rev-vdW-DF2_prefactor_over_the_top_at_300_°C_per_s": "9.3e+11", "log10_rate_constant_per_s": {"rev-vdW-DF2": [4.4, 5.8, 6.7], "r²SCAN+rVV10": [3.1, 4.6, 5.7], "optB88-vdW": [4.5, 5.8, 6.7], "RPBE": [1.5, 3.3, 4.6], "range": [3.0, 2.5, 2.1], "range_without_RPBE": [1.4, 1.2, 1.0]}}, "backward": {"rev-vdW-DF2_zero_point_change_to_the_top_eV": -0.02, "rev-vdW-DF2_prefactor_over_the_top_at_300_°C_per_s": "1.5e+12", "log10_rate_constant_per_s": {"rev-vdW-DF2": [-5.3, -2.3, -0.1], "r²SCAN+rVV10": [-7.8, -4.3, -1.8], "optB88-vdW": [-5.4, -2.3, -0.1], "RPBE": [-6.5, -3.3, -1.0], "range": [2.5, 2.0, 1.7], "range_without_RPBE": [2.5, 2.0, 1.7]}}, "from_the_gas": {"about": "Of an ideal gas that is trapped at every collision, and then either leaves or takes this step, on 15 sites a nm².", "collisions_per_site_and_s_at_10_Pa": [6500.0, 5900.0, 5500.0], "log10_chance_per_collision": {"rev-vdW-DF2": [-8.1, -7.3, -6.7], "r²SCAN+rVV10": [-9.3, -8.3, -7.5], "optB88-vdW": [-6.9, -6.3, -5.8], "RPBE": [-17.6, -15.1, -13.3], "range": [10.7, 8.8, 7.5], "range_without_RPBE": [2.4, 2.0, 1.7]}}}, "in_rev-vdW-DF2": {"apart": {"SiCl3F*": "no bond to the slab", "Cl*": "Cl to 1 Si", "SiCl2F*": "Si to 1 Si"}, "along_the_path": {"before": {"eV_against_the_top_on_the_structures_mesh": -0.71, "parting_Si2–Cl5_Å": 2.03, "bonded": "no bond to the slab"}, "top": {"eV_against_the_top_on_the_structures_mesh": 0.0, "parting_Si2–Cl5_Å": 2.25, "bonded": "Si to 1 Si"}, "after": {"eV_against_the_top_on_the_structures_mesh": -1.58, "parting_Si2–Cl5_Å": 4.24, "bonded": "Si to 1 Si; Cl to 1 Si"}}, "at_the_top": {"bonds_to_the_slab_Å": {"Si2–Si(s)": [2.5]}, "own_bonds_Å": {"F1–Si2": 1.65, "Si2–Cl3": 2.09, "Si2–Cl4": 2.09, "Si2–Cl5": 2.25}, "bader_charge_e": -0.44, "bader_charges_e": {"F1": -0.87, "Si2": 2.53, "Cl3": -0.71, "Cl4": -0.73, "Cl5": -0.67}, "work_function_eV": {"clean": 4.74, "with_it": 5.84}, "largest_move_of_a_slab_atom_Å": 0.08, "wavenumbers_cm-1": "74i 20 32 36 77 104 143 162 192 234 257 334 452 505 714", "structure_Å": "F1 0.00 0.00 2.29; Si2 1.56 0.47 2.58; Cl3 1.52 -0.33 4.51; Cl4 1.58 2.54 2.88; Cl5 3.72 -0.15 2.41; Si(s) 1.63 0.59 0.08"}}, "notes": ["SiCl3F* is taken as it lands from the gas, with no full bond from its Si to the slab. A form with one may be much lower, and may be the one in which it lands on another face.", "In RPBE the reactant lies above the free molecule at this structure, so that method's rates here mean little."], "run_times": ["a search for a fragment's poses with the learned potential PET-MAD (113 atoms): 619 s on 16 vCPUs (Intel Xeon).", "a search for a step's saddles with the learned potential PET-MAD (113 atoms): 2,093 s on 16 vCPUs (AMD EPYC).", "rev-vdW-DF2 search for a saddle and its ends in our DFT code, with the learned potential PET-MAD choosing the steps (113 atoms): 2,654 s on 16 vCPUs (Intel Xeon).", "rev-vdW-DF2 relaxation of a slab in our DFT code (108 atoms): 33 s on 16 vCPUs (AMD EPYC).", "rev-vdW-DF2 single point on a slab in our DFT code, with a search for lower electronic states, 3 runs (108 to 113 atoms): 26 to 602 s each on 16 vCPUs (AMD EPYC).", "r²SCAN+rVV10 single point on a slab in our DFT code, with a search for lower electronic states, 2 runs (108 to 113 atoms): 154 to 541 s each on 16 vCPUs (AMD EPYC, Intel Xeon).", "optB88-vdW single point on a slab in our DFT code, with a search for lower electronic states, 2 runs (108 to 113 atoms): 47 to 205 s each on 16 vCPUs (AMD EPYC, Intel Xeon).", "RPBE single point on a slab in our DFT code, with a search for lower electronic states, 2 runs (108 to 113 atoms): 34 to 50 s each on 16 vCPUs (AMD EPYC).", "searches for saddles and their ends with a learned potential, and not DFT (113 atoms): 23 s on one shared H100.", "rev-vdW-DF2 force constants of an adsorbate by finite differences in our DFT code (113 atoms): 456 s on 16 vCPUs (AMD EPYC)."]}